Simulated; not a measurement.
{"molecule": "SbCl3(NMe3)", "what": "The cross section and rate for the ionisation of trichloro(trimethylamine)antimony by electrons, with its polarisability, in the gas", "formula": "C3H9Cl3NSb", "ligands": {"NMe3": "trimethylamine"}, "about": "Each species is calculated as one molecule in vacuum, in its lowest form found. Molecules are chosen to fill series, and some have never been made.", "series": ["The ions of MCl3(NMe3), in the gas", "The ions of SbCl3L (L neutral), in the gas"], "method": {"structure": "The lowest form found of the neutral, a singlet, from starts that the learned potential OrbMol-v2 proposed. It was relaxed in ωB97X-D3(BJ), in PySCF.", "cross_section": "The binary-encounter-Bethe (BEB) model of Kim and Rudd (Phys. Rev. A 50, 3954), a formula with no fitted constant, on the binding and kinetic energies of Hartree–Fock orbitals from PySCF 2.15.1. Those are in def2-TZVP. The level with the largest share (85%) of the orbital that ωB97X-D3(BJ)'s ion lacks is moved to ωB97M-V's vertical ionisation energy, as is any that lies above that, and the others keep Hartree–Fock's energies, which are often too deep. The rates depend strongly on those levels, so they're rougher than the peak. It's the total over all the ions that a collision gives, but leaves out excitation followed by autoionisation. Orbitals of like energies are listed together. Atoms beyond Ne have that basis uncontracted, and SBKJC core potentials, after Huo and Kim (Chem. Phys. Lett. 319, 576). Ionisation from those cores is left out.", "on_G₀W₀'s_levels": "The same sum, on ωB97X-D3(BJ)'s orbitals in that basis, with their binding energies from PySCF's G₀W₀ (density-fitted, by analytic continuation), and with no level moved. Each estimates a band of the photoelectron spectrum, without spin–orbit coupling, though beyond about 20 eV a real band often breaks up into satellites. Levels that DFT puts deeper than 40 eV only keep DFT's energies, and are marked so. A level's make-up is Löwdin's, in the free atoms' orbitals.", "dipole_and_polarisability": "ωB97M-V without its VV10 term, in PySCF, with all electrons in x2c-TZVPPall and diffuse functions. The polarisability is the electronic part alone, from the dipole in small static fields."}, "checks_against_measurements": ["On 13 measured peak cross sections of main-group molecules (etchants, CO2 and halides of Si, Ga, Ge and Sn), BEB on Hartree–Fock's levels is off by a mean of 1.54 Å² (20.6%), and it misses the limits that were set beforehand (20% in values, 50% in their differences, and 85% of those with the right sign). Its mean signed error is -9.8%, and its largest is 3.71 Å². Its differences between related molecules are 38% off, and 10 of the 11 that are clearly not zero have the right sign. On those 13, BEB on G₀W₀'s levels is off by 22.7%, and misses the limits too. On 7 more (alcohols, oxides of nitrogen and C2H2), which are too few to judge, the two are off by 12.5% and 20.6%, or 16.1% and 19.5% with a rough value for SiMe4.", "The rates, and the cross sections away from the peak, aren't checked.", "On 240 measured photoelectron bands up to 20 eV, of 50 small closed-shell molecules with no metal (matched in order), G₀W₀ is off by a mean of 0.24 eV (1.6%) and at most 1.0 eV, which passes the limit of 3% that was set beforehand. On 58 measured first bands of closed shells, many with heavy atoms, G₀W₀ is off by a mean of 0.15 eV (1.3%) and at most 0.5 eV, which passes the limit of 3% that was set beforehand. Radicals' aren't checked.", "On 16 measured polarisabilities (of hydrides, halides, three metallocenes and OsO4), ωB97M-V is off by a mean of 0.31 Å³ (3.6%), which passes the limit of 6% that was set beforehand, as do its trends. It had no case like this one, so this counts as unchecked."], "vertical_ionisation_energy_eV": {"ωB97M-V": 9.12, "PBE0-D3(BJ)": 8.86, "r²SCAN-D4": 8.71, "B2GP-PLYP-D3(BJ)": 9.08, "CCSD(T)": 9.12}, "Hartree–Fock_orbitals_[binding_eV,kinetic_eV,electrons]": [[9.8, 26.2, 2, "moved to the ionisation energy"], [11.6, 24.3, 2], [11.7, 29.1, 4], [12.2, 24.1, 2], [12.7, 22.9, 4], [13.6, 20.0, 2], [14.1, 21.4, 2], [14.4, 22.8, 2], [14.7, 33.8, 4], [15.0, 29.5, 2], [15.8, 27.4, 4], [18.1, 30.7, 4], [18.4, 22.9, 2], [19.9, 17.6, 2], [23.0, 37.8, 2], [26.8, 36.8, 4], [28.5, 14.5, 2], [29.2, 14.6, 2], [30.0, 12.6, 2], [34.7, 46.3, 2], [306.8, 435.9, 6], [424.8, 601.9, 2]], "BEB_cross_section_Å²": {"10 eV": 0.162, "12 eV": 0.646, "15 eV": 2.95, "20 eV": 8.28, "30 eV": 15.9, "50 eV": 22.2, "70 eV": 23.3, "100 eV": 22.5, "200 eV": 17.5, "500 eV": 10.1, "1000 eV": 6.08}, "its_peak": {"eV": 72, "Å²": 23.3}, "BEB_rate_coefficient_for_Maxwellian_electrons_m³_per_s": {"kT = 2 eV": {"value": 4.9e-16, "with_the_methods'_highest_and_lowest_ionisation_energies": [4.9e-16, 5.7e-16]}, "kT = 3 eV": {"value": 4.2e-15, "with_the_methods'_highest_and_lowest_ionisation_energies": [4.2e-15, 4.6e-15]}, "kT = 5 eV": {"value": 2.9e-14, "with_the_methods'_highest_and_lowest_ionisation_energies": [2.9e-14, 3e-14]}, "kT = 10 eV": {"value": 1.6e-13, "with_the_methods'_highest_and_lowest_ionisation_energies": [1.6e-13, 1.6e-13]}}, "on_G₀W₀'s_levels": {"G₀W₀_levels_[binding_eV,kinetic_eV,electrons,make-up]": [[9.3, 30.8, 2, "32% Cl 3p, 25% N 2p"], [10.7, 24.5, 2, "99% Cl 3p"], [10.8, 28.1, 4, "70% Cl 3p"], [11.3, 24.4, 2, "98% Cl 3p"], [11.7, 23.0, 4, "96% Cl 3p"], [12.6, 19.7, 2, "69% Cl 3p"], [13.1, 21.5, 2, "65% Cl 3p"], [13.5, 26.8, 2, "46% Cl 3p, 22% C 2p"], [13.7, 28.9, 2, "33% C 2p, 29% Cl 3p"], [13.8, 35.0, 2, "47% C 2p, 27% H 1s"], [14.1, 30.3, 2, "54% C 2p, 37% H 1s"], [14.9, 27.9, 4, "58% C 2p, 34% H 1s"], [16.8, 31.8, 4, "49% C 2p, 22% H 1s"], [16.9, 24.2, 2, "40% C 2p"], [18.0, 16.2, 2, "39% Sb 5s, 23% Cl 3p"], [20.6, 38.5, 2, "35% H 1s, 23% C 2s"], [23.7, 37.9, 4, "46% C 2s, 30% H 1s"], [23.8, 14.6, 2, "91% Cl 3s"], [24.5, 14.7, 2, "90% Cl 3s"], [25.3, 12.4, 2, "76% Cl 3s"], [29.6, 46.9, 2, "43% N 2s, 25% C 2s"], [280.8, 435.5, 6, "99% C 1s", "DFT's"], [393.7, 601.4, 2, "100% N 1s", "DFT's"]], "BEB_cross_section_Å²": {"10 eV": 0.108, "12 eV": 1.03, "15 eV": 4.25, "20 eV": 10.5, "30 eV": 19.0, "50 eV": 25.6, "70 eV": 26.5, "100 eV": 25.3, "200 eV": 19.5, "500 eV": 11.1, "1000 eV": 6.68}, "its_peak": {"eV": 68, "Å²": 26.5}, "BEB_rate_coefficient_for_Maxwellian_electrons_m³_per_s": {"kT = 2 eV": 6.6e-16, "kT = 3 eV": 5.6e-15, "kT = 5 eV": 3.7e-14, "kT = 10 eV": 1.9e-13}, "agreement": "Its first level, at 9.32 eV, is 2% above ωB97M-V's vertical ionisation energy without its spin–orbit shift. Its peak is 14% above that on Hartree–Fock's levels, and its rate at kT = 3 eV is 32% above theirs."}, "in_ωB97M-V": {"dipole_moment_D": 6.49, "mean_polarisability_Å³": 20.2}, "atoms_in_ωB97X-D3(BJ)_Å": "Sb 0.000 0.000 0.000; Cl 2.169 -0.789 -0.378; Cl -0.659 -0.453 -2.239; Cl -0.967 -1.981 0.780; C -0.359 0.472 3.208; N 0.850 0.140 2.452; C 1.767 1.280 2.418; C 1.506 -1.049 3.001; H -0.123 0.745 4.253; H -1.040 -0.390 3.207; H -0.869 1.325 2.733; H 2.079 1.583 3.435; H 1.272 2.139 1.938; H 2.659 1.017 1.833; H 0.809 -1.897 2.970; H 2.383 -1.297 2.388; H 1.828 -0.880 4.046", "run_times": ["ωB97X-D3(BJ) relaxations of a neutral species, with its vibrations, and its single points in four functionals and with spin–orbit coupling, and its ions at that structure, its Hartree–Fock orbitals and its dipole in small fields, in PySCF (17 atoms): 1,323 s on 8 vCPUs (AMD EPYC).", "ωB97X-D3(BJ) single points of a neutral and its cation, with the neutral's Hartree–Fock orbitals and G0W0 levels, in PySCF (17 atoms): 288 s on 8 vCPUs (AMD EPYC)."]}